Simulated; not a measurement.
{"formula": "CrVMo2O6", "space_group": "R3", "property": "surface energy and band edges", "of": {"face": "(0 1 -1 2)", "terminations": ["2 O, with 2 Mo at 0.46 Å beneath it as cut", "2 O, with CrV at 0.40 Å beneath it as cut"]}, "method": {"name": "r²SCAN+U (U = 1 eV on Cr, 1 eV on V and 2.7 eV on Mo) on a slab", "program": "our DFT code"}, "notes": ["The cut breaks 6.9 Mo–O (2.11 to 2.12 Å), 3.5 Cr–O (1.98 Å) and 3.5 V–O (1.99 Å) bonds per nm², for the two new faces together.", "The slab's two sides differ, so its energy and stress are their means, and any pair of numbers is in the order of the terminations.", "With a U, the d or f electrons at a face may have several states, and no other was sought.", "The slab is bare and stoichiometric. A learned potential (PET-OMat) chose its cut.", "The remaining notes are on the crystal's structure and ground state.", "In r²SCAN+U, our DFT code puts Mo₂O₃, of which our lists have no measured sample, 0.2 eV per Mo below a mixture of Mo and MoO₂, with the metal at its fitted energy. VASP, whose U acts on other orbitals, puts it 0.1 eV above. So the energy of a reaction in which trivalent Mo changes its valence is unsure by a few tenths of an eV per Mo, which can bear on the energy above the hull.", "The gap in r²SCAN+U may be too narrow, but a U on Mo or W can also open a gap in a crystal that is really a metal.", "r²SCAN+U can choose the wrong magnetic order, or give one to a crystal that really has none."], "caution": "Some of these results are doubtful; see the notes after them.", "values": {"mean_surface_energy_J_per_m2": null, "ionisation_energy_eV": null, "electron_affinity_eV": null}, "structure": {"cell": {"a": 5.167, "c": 14.234}, "sites": [["Cr", "3a", 0, 0, 0], ["V", "3a", 0, 0, 0.4971], ["Mo", "3a", 0, 0, 0.1941], ["Mo", "3a", 0, 0, 0.6923], ["O", "9b", 0.0112, 0.3705, 0.2615], ["O", "9b", 0.0219, 0.7051, 0.0935]], "relaxed_in": "r²SCAN+U (U = 1 eV on Cr, 1 eV on V and 2.7 eV on Mo)", "starting_structure": "a calculated one from the Alexandria database", "slab": {"atoms": 100, "thickness_A": 18.9, "surface_cell": {"a": 5.17, "b": 11.21, "gamma": 90.0}}}, "ground_state": {"method": "r²SCAN+U", "program": "our DFT code", "energy_above_hull_meV_per_atom": 29, "magnetic_order": "antiferromagnetic", "kind_of_order_is_decided_in_this_method": false}, "notes_on_the_results": {"notes": ["As cut, the slab has an electric field inside, from a polar cut or from charge that passes between its sides, and it wasn't relaxed. Another termination of this face needn't have one. Such a field tilts a slab's levels, and makes its energy depend on its thickness. So its figures are unreliable, and none is given as a value.", "The remaining notes are on the crystal's structure and ground state.", "The magnetic order is undecided, since the lowest states are too close to rank with confidence."], "on_the_method": {"known_error": "None applies, since it gives no value."}}, "run_times": {"this_property": ["The learned potential PET-OMat, first guess at the structure, which DFT may not use (20 atoms): 10 s on 4 vCPUs (AMD EPYC).", "The learned potential PET-OMat, screening and relaxations of candidate slabs, 8 runs: from 8 s (at most 96 atoms) to 6.0 min (at most 200 atoms, 7 faces) on 16 vCPUs (AMD EPYC), summing to 17 min.", "Our DFT code, r²SCAN+U single point, 27 runs (spin-polarised): from 20 s (20 atoms, 90 k-points) to 18 min (60 atoms, 121 k-points, cell with vacuum) on 16 vCPUs, summing to 2.8 h.", "Our DFT code, r²SCAN+U single point, 4 runs (20 atoms, spin-polarised): from 23 s (48 k-points) to 37 s (80 k-points) on 4 vCPUs (AMD EPYC), summing to 1.9 min.", "Our DFT code, r²SCAN+U single point, 2 runs (44 k-points, spin-polarised, cell with vacuum): 33 min (120 atoms) and 85 min (160 atoms) on 32 vCPUs (Intel Xeon).", "Our DFT code, r²SCAN+U relaxation in a fixed cell, 10 runs (spin-polarised): from 34 s (20 atoms, 72 k-points, 5 steps) to 13 min (120 atoms, 9 k-points, cell with vacuum, 7 steps) on 16 vCPUs (Intel Xeon), summing to 48 min.", "Our DFT code, r²SCAN+U single point with band energies, 2 runs (120 atoms, 12 k-points, spin-polarised, cell with vacuum): 8.8 min (bands at 22 k-points) and 15 min (bands at 17 k-points) on 16 vCPUs.", "Our DFT code, r²SCAN+U single point with band energies (20 atoms, 32 k-points, bands at 1 k-point, spin-polarised): 11 s on 4 vCPUs (AMD EPYC).", "Our DFT code, HSE06 single point with band energies (20 atoms, 32 k-points, bands at 4 k-points, spin-polarised): 82 s on 16 vCPUs (AMD EPYC).", "Our DFT code, HSE06 single point, unfinished (80 atoms, 8 k-points, spin-polarised, cell with vacuum): 5.0 h on 32 vCPUs (AMD EPYC).", "Our DFT code, HSE06 single point (80 atoms, 4 k-points, spin-polarised, cell with vacuum): 2.4 h on 32 vCPUs (Intel Xeon).", "Together these used 371 vCPU-hours.", "These runs were for 10 cuts of its faces together."]}}